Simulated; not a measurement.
{"title": "C₂H₄(g) → C₂H₄*, at the two atoms of one dimer (bare Ge and bare Ge) on Si(001)-2×1", "sort": "addition to dangling bonds", "process": "epitaxy on Si from the vapour, or its doping, pretreatment or contamination", "equation": "C₂H₄(g) → C₂H₄*", "surface": "Si(001)-2×1: rows of dimers, eight to a cell. It is clean. The site is the two atoms of one dimer (Ge and Ge), which are bare. In the equation, * marks a group on the surface.", "molecules": ["ethylene"], "series": [{"series": "addition to dangling bonds, as the reaction changes (crystal: Si; face: (001)-2×1; cover of the other sites: none; at the two atoms of one dimer (bare Ge and bare Ge))", "what_changes": "the reaction", "here": "C₂H₄(g) → C₂H₄*"}, {"series": "addition to dangling bonds, as the site's atoms change (reaction: C₂H₄(g) → C₂H₄*; crystal: Si; face: (001)-2×1; cover of the other sites: none; site: the two atoms of one dimer)", "what_changes": "the site's atoms", "here": "at the two atoms of one dimer (bare Ge and bare Ge)"}, {"series": "addition to dangling bonds, as the cover of the other sites changes (reaction: C₂H₄(g) → C₂H₄*; crystal: Si; face: (001)-2×1; at the two atoms of one dimer (bare Ge and bare Ge))", "what_changes": "the cover of the other sites", "here": "none"}, {"series": "addition to dangling bonds, as the site changes (reaction: C₂H₄(g) → C₂H₄*; crystal: Si; face: (001)-2×1; cover of the other sites: none; site's atoms: Ge and Ge)", "what_changes": "the site", "here": "at the two atoms of one dimer (bare Ge and bare Ge)"}], "method": {"slab": "The slab has 7 atomic layers, and was built at the bulk's r²SCAN+rVV10 lattice constants. Its lowest two layers are held, as is the underside's ending of H. The top's reconstruction and cover were chosen, and weren't tested against others. For this record DFT relaxed all but the 64 held atoms of the slab's 144 (Ge₂Si₁₁₀H₃₂), in a periodic cell of 15.37 by 15.37 Å at 90° (2.36 nm²) that is 25 Å high.", "dft": "Plane-wave PAW DFT in our DFT code, with a cutoff of 510 eV (around which the plane waves fade out), the single k-point (0.25, 0.25), Gaussian smearing of 0.02 eV and a dipole correction. Each gas is one molecule in a box, at the same cutoff. Structures were converged on r²SCAN+rVV10's own forces, to 0.03 eV/Å unless a doubt says otherwise, by our optimiser, in which a learned potential only chooses the next point. Each energy is then a single point with a search for lower electronic states, magnetic ones included. The values in HSE06-D3(BJ), rev-vdW-DF2 and RPBE are such single points on r²SCAN+rVV10's structures, and not those methods' own minima or saddles. RPBE has no dispersion term, so can put a state that dispersion binds, as it does a large adsorbed molecule, far too high.", "search": "Paths were searched with the potential PET-MAD (PET-MAD-S 1.6, learned from r²SCAN without spin), with D3(BJ) added. From 1 choice of reacting atoms it relaxed 98 poses with the bonds half made, tried to climb from 6 of them to saddles, and drove the bonds from 10 other starts, and found 11 paths, repeats included. One of the lowest paths was then tried in DFT. Each saddle has a negative curvature in DFT, and was followed down on both sides. A lower path, or another reaction altogether, may exist. Any barrier between the gas and the path's start wasn't searched for in DFT.", "zero_point_terms": "They are harmonic, from the vibrations of 12 atoms at and around the reacting bonds, with all the others held. Each is for r²SCAN+rVV10's own states, and needn't suit a method whose value is between others.", "warnings": "The optimiser's points go through the program's interface for dynamics, which can warn of a trajectory's energy whenever the search jumps to an unrelated structure. A real change of electronic state at a given structure shows against its single point, and is then listed as a doubt."}, "known_errors": ["This sort of step missed our check against measurements. Against the measured activation energy of acetylene's sticking on Si(001), with zero-point terms added and the lowest of our mechanisms, r²SCAN+rVV10 was 0.50 eV too low (311% of its size). On the same structures the error was 0.48 eV (302%) in HSE06-D3(BJ), 0.41 eV (255%) in rev-vdW-DF2, 0.01 eV (6%) in RPBE. An apparent activation energy of sticking is only a rough measure of the saddle's energy from the gas.", "In 94 random steps of this kind, a second search with two to four times the tries found a path more than 0.1 eV lower, or one with no barrier, in 6, where barriers averaged 1.0 eV. Six slower ones hadn't ended, and neither search can find a mechanism that wasn't among its routes.", "On our structures, mostly of non-metals, VASP's single points repeated 133 of r²SCAN+rVV10's barriers to 0.008 eV on average (1% of their mean size), and 159 reaction energies to 0.012 eV (1%). A finer k-mesh moved such values by under 0.01 eV on average (under 1%), and by 0.17 eV at most.", "Energies are electronic ones, extrapolated to no smearing, with no zero-point, thermal or entropy terms and no spin–orbit coupling. They hold for this slab and coverage, and the slab's size wasn't varied for this case."], "reacting_bonds": {"site_and_mechanism": "one C atom bonds to each site", "bonds_to_form": ["C145–Ge11", "C146–Ge12"]}, "outcome": "One saddle was found on the path.", "values": [{"quantity": "barrier", "definition": "The energy of the saddle less that of the path's start.", "eV": {"r²SCAN+rVV10": 0.29, "HSE06-D3(BJ)": 0.36, "rev-vdW-DF2": 0.31, "RPBE": 0.26}, "agreement": "The slab's 3 methods with dispersion span 0.07 eV, or 24% of r²SCAN+rVV10's value.", "zero_point_term_to_add_eV": {"r²SCAN+rVV10": -0.02}}, {"quantity": "saddle's energy from the gas", "definition": "The energy of the saddle less that of the reactants apart. It's negative where the saddle lies below the gas's level.", "eV": {"r²SCAN+rVV10": -0.54, "HSE06-D3(BJ)": -0.49, "rev-vdW-DF2": -0.39, "RPBE": 0.1}, "agreement": "The slab's 3 methods with dispersion agree on the sign, and span 0.15 eV, or 28% of r²SCAN+rVV10's value. RPBE, without dispersion, has the opposite sign to r²SCAN+rVV10.", "zero_point_term_to_add_eV": {"r²SCAN+rVV10": 0.05}}, {"quantity": "reverse barrier", "definition": "The energy of the saddle less that of the path's end.", "eV": {"r²SCAN+rVV10": 0.92, "HSE06-D3(BJ)": 0.99, "rev-vdW-DF2": 0.73, "RPBE": 0.72}, "agreement": "The slab's 3 methods with dispersion span 0.26 eV, or 28% of r²SCAN+rVV10's value.", "zero_point_term_to_add_eV": {"r²SCAN+rVV10": -0.04}}, {"quantity": "adsorption energy", "definition": "The energy of the path's start less that of the reactants apart. It's negative where the gas binds, before it reacts. Only places near the reacting sites were searched.", "eV": {"r²SCAN+rVV10": -0.83, "HSE06-D3(BJ)": -0.84, "rev-vdW-DF2": -0.7, "RPBE": -0.16}, "agreement": "The slab's 3 methods with dispersion agree on the sign, and span 0.14 eV, or 17% of r²SCAN+rVV10's value. RPBE, without dispersion, has the same sign as r²SCAN+rVV10.", "zero_point_term_to_add_eV": {"r²SCAN+rVV10": 0.07}}, {"quantity": "reaction energy", "definition": "The energy of the path's end less that of the reactants apart. It's negative where the step releases energy. The product is the minimum in which this path ends, and may not be the lowest.", "eV": {"r²SCAN+rVV10": -1.46, "HSE06-D3(BJ)": -1.47, "rev-vdW-DF2": -1.12, "RPBE": -0.62}, "agreement": "The slab's 3 methods with dispersion agree on the sign, and span 0.35 eV, or 24% of r²SCAN+rVV10's value. RPBE, without dispersion, has the same sign as r²SCAN+rVV10.", "zero_point_term_to_add_eV": {"r²SCAN+rVV10": 0.1}}], "rate_constants": {"about": "log₁₀ of rates in s⁻¹ over one saddle at one site, by harmonic transition-state theory. Each takes its method's energies, and r²SCAN+rVV10's quantum vibrations of the atoms that the zero-point terms cover, with those under 50 cm⁻¹ raised to that. The spread is that of the methods with dispersion. It isn't the whole error, since tunnelling, other paths, anharmonic motion and the other atoms' entropy are left out. None is given where a barrier is too low for the theory, or from a molecule that the method binds by under 3kT. They haven't been checked against measurements, and aren't rates of growth or etching.", "tables": [{"of": "From the gas over the saddle. It's for a free site and an ideal gas at 1 Torr, and holds while adsorbed molecules mostly desorb again. None is given where they would mostly fill the site.", "rates": [{"celsius": 400, "log10_per_second": {"r²SCAN+rVV10": null, "HSE06-D3(BJ)": 4.6, "rev-vdW-DF2": 3.9, "RPBE": 0.2}}, {"celsius": 600, "log10_per_second": {"r²SCAN+rVV10": 4.3, "HSE06-D3(BJ)": 4.0, "rev-vdW-DF2": 3.4, "RPBE": 0.6}, "spread_in_decades": 0.9}, {"celsius": 800, "log10_per_second": {"r²SCAN+rVV10": 3.9, "HSE06-D3(BJ)": 3.6, "rev-vdW-DF2": 3.2, "RPBE": 0.9}, "spread_in_decades": 0.7}, {"celsius": 1000, "log10_per_second": {"r²SCAN+rVV10": 3.6, "HSE06-D3(BJ)": 3.4, "rev-vdW-DF2": 3.0, "RPBE": 1.1}, "spread_in_decades": 0.6}]}, {"of": "From the path's start over the saddle. The molecule can desorb instead, so this doesn't rank gases by how readily they react.", "rates": [{"celsius": 400, "log10_per_second": {"r²SCAN+rVV10": 10.1, "HSE06-D3(BJ)": 9.6, "rev-vdW-DF2": 10.0, "RPBE": null}, "spread_in_decades": 0.5}, {"celsius": 600, "log10_per_second": {"r²SCAN+rVV10": 10.6, "HSE06-D3(BJ)": 10.2, "rev-vdW-DF2": 10.5, "RPBE": null}, "spread_in_decades": 0.4}, {"celsius": 800, "log10_per_second": {"r²SCAN+rVV10": 10.9, "HSE06-D3(BJ)": 10.6, "rev-vdW-DF2": 10.8, "RPBE": null}, "spread_in_decades": 0.3}, {"celsius": 1000, "log10_per_second": {"r²SCAN+rVV10": 11.1, "HSE06-D3(BJ)": 10.9, "rev-vdW-DF2": 11.0, "RPBE": null}, "spread_in_decades": 0.2}]}, {"of": "Backwards from the path's end over the saddle.", "rates": [{"celsius": 400, "log10_per_second": {"r²SCAN+rVV10": 6.7, "HSE06-D3(BJ)": 6.2, "rev-vdW-DF2": 8.1, "RPBE": 8.2}, "spread_in_decades": 1.9}, {"celsius": 600, "log10_per_second": {"r²SCAN+rVV10": 8.3, "HSE06-D3(BJ)": 7.9, "rev-vdW-DF2": 9.4, "RPBE": 9.4}, "spread_in_decades": 1.5}, {"celsius": 800, "log10_per_second": {"r²SCAN+rVV10": 9.3, "HSE06-D3(BJ)": 9.0, "rev-vdW-DF2": 10.2, "RPBE": 10.2}, "spread_in_decades": 1.2}, {"celsius": 1000, "log10_per_second": {"r²SCAN+rVV10": 10.0, "HSE06-D3(BJ)": 9.7, "rev-vdW-DF2": 10.7, "RPBE": 10.7}, "spread_in_decades": 1.0}]}]}, "notes": ["HSE06-D3(BJ)'s values are less sure, since the program warned of the surface before the step, the path's start, the saddle and the path's end (dispersion reference change)."], "states": {"about": "All of these are r²SCAN+rVV10's, unless a key names another method. An atom's number is its place in the cell, and a bonded neighbour is any atom within about 1.3 times the sum of the covalent radii, which at a saddle can be a mere contact. Energies count from the surface before the step, with any arriving gas far away. An imaginary wavenumber is from DFT's curvature along a direction that the optimiser's model gave, so its size is a lower limit. Stiff vibrations are the harmonic ones above 1300 cm⁻¹, of the atoms around the reacting bonds alone. Bader's charges are left out where their basins were doubtful, and on a slab with covalent bonds between like atoms, where their signs can mislead. Löwdin's are on another scale, and are too positive by the electrons that their orbitals miss, as their mean shows. A slab's gap and edges are those of the whole thin slab at its k-points, surface states and underside included, so they aren't the material's own. Those points omit Γ, so they can overstate even the slab's gap, and serve only to compare states. Where a molecule has no bound empty level, its LUMO is a state of its box. The dipole is the whole cell's, and is positive where its positive end is on top.", "in_order": [{"state": "the surface before the step", "is": "a minimum", "bonded_neighbours_Å": {"Ge11": "Si23 2.38, Si27 2.38, Ge12 2.52", "Ge12": "Si28 2.47, Si24 2.47, Ge11 2.52"}, "loewdin_charges_e": {"Ge11": 0.19, "Ge12": -0.13, "mean of all atoms": 0.04}, "gap_eV": {"r²SCAN+rVV10": 0.61, "HSE06-D3(BJ)": 0.98}, "band_edges_from_the_vacuum_eV": {"r²SCAN+rVV10": {"highest_filled": -5.32, "lowest_empty": -4.72}, "HSE06-D3(BJ)": {"highest_filled": -5.48, "lowest_empty": -4.5}}, "dipole_e_Å": -0.29}, {"state": "the arriving gas", "is": "a molecule of C₂H₄", "stiff_vibrations_per_cm": [1384, 1472, 1683, 3119, 3139, 3196, 3226], "bonded_neighbours_Å": {"C145": "H147 1.08, H148 1.08, C146 1.32", "C146": "H150 1.08, H149 1.08, C145 1.32"}, "loewdin_charges_e": {"C145": -0.29, "C146": -0.29, "mean of all atoms": 0.04}, "homo_lumo_gap_eV": {"r²SCAN+rVV10": 6.24, "HSE06-D3(BJ)": 7.1}}, {"state": "the path's start", "is": "a minimum", "energy_eV": -0.83, "lengths_Å": {"C145–Ge11": 2.37, "C146–Ge12": 3.4}, "stiff_vibrations_per_cm": [1309, 1450, 1561, 3123, 3125, 3210, 3233], "bonded_neighbours_Å": {"Ge11": "C146 2.34, C145 2.37, Si23 2.40, Si27 2.40, Ge12 2.62", "Ge12": "Si28 2.48, Si24 2.48, Ge11 2.62", "C145": "H147 1.08, H148 1.08, C146 1.37, Ge11 2.37", "C146": "H150 1.08, H149 1.08, C145 1.37, Ge11 2.34"}, "loewdin_charges_e": {"Ge11": 0.19, "Ge12": -0.14, "C145": -0.24, "C146": -0.25, "mean of all atoms": 0.04}, "gap_eV": {"r²SCAN+rVV10": 0.64, "HSE06-D3(BJ)": 1.02}, "dipole_e_Å": 0.06, "other_bonds_since_the_reactants": "Ge11–C146 formed"}, {"state": "the saddle", "is": "a saddle", "energy_eV": -0.54, "lengths_Å": {"C145–Ge11": 2.16, "C146–Ge12": 2.79}, "imaginary_wavenumber_per_cm": 151, "stiff_vibrations_per_cm": [1445, 1515, 3089, 3146, 3181, 3246], "bonded_neighbours_Å": {"Ge11": "C145 2.16, Si27 2.40, Si23 2.40, Ge12 2.53", "Ge12": "Si28 2.44, Si24 2.44, Ge11 2.53", "C145": "H148 1.09, H147 1.09, C146 1.40, Ge11 2.16", "C146": "H149 1.08, H150 1.08, C145 1.40"}, "loewdin_charges_e": {"Ge11": 0.22, "Ge12": -0.16, "C145": -0.39, "C146": -0.2, "mean of all atoms": 0.04}, "gap_eV": {"r²SCAN+rVV10": 0.63, "HSE06-D3(BJ)": 1.01}, "dipole_e_Å": 0.1}, {"state": "the path's end", "is": "a minimum", "energy_eV": -1.46, "lengths_Å": {"C145–Ge11": 2.03, "C146–Ge12": 2.02}, "stiff_vibrations_per_cm": [1433, 1443, 3052, 3062, 3106, 3127], "bonded_neighbours_Å": {"Ge11": "C145 2.03, Si27 2.39, Si23 2.39, Ge12 2.45", "Ge12": "C146 2.02, Si28 2.39, Si24 2.39, Ge11 2.45", "C145": "H147 1.09, H148 1.09, C146 1.54, Ge11 2.03", "C146": "H150 1.09, H149 1.09, C145 1.54, Ge12 2.02"}, "loewdin_charges_e": {"Ge11": 0.17, "Ge12": 0.19, "C145": -0.45, "C146": -0.45, "mean of all atoms": 0.04}, "gap_eV": {"r²SCAN+rVV10": 0.64, "HSE06-D3(BJ)": 1.02}, "dipole_e_Å": -0.05}]}, "structures": {"about": "Positions in Å of the reacting groups and the atoms that hold them, with the vacuum along +z. The slab is periodic in its plane, so two bonded atoms may be printed a cell apart. The minima and saddles are r²SCAN+rVV10's.", "the path's start": "Ge11 8.46 7.69 14.83; Ge12 11.00 7.69 15.44; Si23 7.81 5.63 13.76; Si24 11.42 5.87 13.80; Si27 7.81 9.74 13.76; Si28 11.42 9.50 13.80; C145 6.82 7.69 16.54; C146 8.05 7.69 17.13; H147 6.29 8.62 16.36; H148 6.29 6.77 16.36; H149 8.53 8.61 17.44; H150 8.53 6.76 17.44", "the saddle": "Ge11 8.42 7.69 14.83; Ge12 10.91 7.69 15.30; Si23 7.79 5.64 13.76; Si24 11.44 5.84 13.80; Si27 7.79 9.74 13.76; Si28 11.44 9.54 13.80; C145 7.78 7.69 16.89; C146 9.08 7.69 17.41; H147 7.21 8.61 16.96; H148 7.21 6.76 16.95; H149 9.57 8.61 17.70; H150 9.57 6.77 17.70", "the path's end": "Ge11 8.29 7.69 14.95; Ge12 10.74 7.69 14.98; Si23 7.77 5.66 13.80; Si24 11.46 5.76 13.77; Si27 7.77 9.71 13.80; Si28 11.46 9.61 13.77; C145 8.74 7.69 16.92; C146 10.28 7.69 16.95; H147 8.31 8.57 17.39; H148 8.31 6.80 17.39; H149 10.70 8.57 17.43; H150 10.70 6.80 17.43"}, "run_times": ["relaxations with the learned potential PET-MAD and D3(BJ) (144 atoms): 112 s on 8 vCPUs (AMD EPYC).", "r²SCAN+rVV10 relaxation in our DFT code, with the learned potential PET-MAD choosing the steps, 4 runs (144 to 150 atoms): 55 to 131 s each on 16 vCPUs (AMD EPYC).", "r²SCAN+rVV10 single point in our DFT code, with a search for lower electronic states, 7 runs (144 to 150 atoms): 121 to 273 s each on 16 vCPUs (AMD EPYC).", "search for the step's paths with the learned potential PET-MAD and D3(BJ) (150 atoms): 2,031 s on 16 vCPUs (AMD EPYC).", "r²SCAN+rVV10 relaxation of a molecule in our DFT code, with the learned potential PET-MAD choosing the steps (6 atoms): 15 s on 8 vCPUs (AMD EPYC).", "r²SCAN+rVV10 single point of a molecule in our DFT code, with a search for lower electronic states (6 atoms): 28 s on 8 vCPUs (AMD EPYC).", "r²SCAN+rVV10 search for saddles and their ends in our DFT code, with the learned potential PET-MAD choosing the steps (150 atoms): 653 s on 16 vCPUs (AMD EPYC).", "rev-vdW-DF2 single point of a molecule in our DFT code, with a search for lower electronic states (6 atoms): 9 s on 8 vCPUs (AMD EPYC).", "RPBE single point of a molecule in our DFT code, with a search for lower electronic states (6 atoms): 5 s on 8 vCPUs (AMD EPYC).", "HSE06-D3(BJ) single point of a molecule in our DFT code, with a search for lower electronic states (6 atoms): 13 s on 8 vCPUs (AMD EPYC).", "rev-vdW-DF2 single point in our DFT code, with a search for lower electronic states (144 atoms): 125 s on 16 vCPUs (Intel Xeon).", "RPBE single point in our DFT code, with a search for lower electronic states (144 atoms): 60 s on 16 vCPUs (AMD EPYC).", "HSE06-D3(BJ) single point in our DFT code, with a search for lower electronic states (144 atoms): 20 s on one H200.", "rev-vdW-DF2 single points on 3 structures in our DFT code, with a search for lower electronic states (150 atoms): 445 s on 16 vCPUs (AMD EPYC).", "RPBE single points on 3 structures in our DFT code, with a search for lower electronic states (150 atoms): 158 s on 16 vCPUs (AMD EPYC).", "HSE06-D3(BJ) single points on 3 structures in our DFT code, with a search for lower electronic states (150 atoms): 66 s on one H200.", "r²SCAN+rVV10 force constants by finite differences in our DFT code, 4 runs (144 to 150 atoms): 320 to 1,949 s each on 16 vCPUs (AMD EPYC, Intel Xeon).", "r²SCAN+rVV10 force constants by finite differences in our DFT code (6 atoms): 66 s on 8 vCPUs (AMD EPYC)."]}